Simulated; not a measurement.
{"formula": "Fe2Co4Ge2C", "space_group": "I4/mmm", "property": "magnetic ground state among collinear orders", "method": {"name": "r²SCAN", "program": "dft", "known_error": "On metals of V to Ni other than oxides and halides in our tests, it told rightly whether a magnet has a net moment or is an antiferromagnet in 82 of 96, made strong magnets' net moments 14% too large on average, and gave moments to 13 of 22 that have no magnetic order. Its competing phases and elements may have used any of our builds. Put on one zero, their energies agreed within 0.13 meV per atom in nine of ten, but about one magnetic run in fifty ended in another state."}, "notes": ["The moments are spins alone, and a site's is that within a sphere whose radius is about 0.4 of its atom's shortest bond.", "r²SCAN puts the magnetic metals Cr, Fe and Co too low in energy beside many of their compounds, so one that has been made can seem unstable, most of all where that element is among its competing phases.", "Plain r²SCAN's moments in the antiferromagnetic metals that we tested were about right where the measured ones are large, but 1 to 2 μB too high where those are about 2 μB or less. Plain r²SCAN also gives moments, small or large, to many metals that have no magnetic order."], "caution": "Some of these results are doubtful; see the notes after them.", "values": {"magnetic_order": "antiferromagnetic", "kind_of_order_is_decided_in_this_method": true, "net_moment_μB_per_formula_unit": 0.0, "site_moments_μB": {"Fe": [2.6, -2.6], "Co": [1.21, -1.21], "C": [0.05, -0.05]}, "list_of_orders": [{"order": "the ground state's order (spins opposed in none of the Co–Fe pairs at 2.44 Å, none of the Co–Co pairs at 2.65 Å and all of the Co–Fe pairs at 2.70 Å)", "energy_meV_per_magnetic_atom": -73}, {"order": "spins opposed in none of the Co–Fe pairs at 2.44 Å, all of the Co–Co pairs at 2.65 Å and half of the Co–Fe pairs at 2.70 Å", "energy_meV_per_magnetic_atom": -5.3}, {"order": "spins opposed in none of the Co–Fe pairs at 2.44 Å, half of the Co–Co pairs at 2.65 Å and half of the Co–Fe pairs at 2.70 Å", "energy_meV_per_magnetic_atom": -4.9}, {"order": "parallel spins", "energy_meV_per_magnetic_atom": 0}, {"order": "Co opposed to Fe (spins opposed in all of the Co–Fe pairs at 2.44 Å, none of the Co–Co pairs at 2.65 Å and all of the Co–Fe pairs at 2.70 Å) (2.0 μB on Fe)", "energy_meV_per_magnetic_atom": 189}]}, "structure": {"cell": {"a": 5.371, "c": 6.894}, "sites": [["Fe", "4e", 0, 0, 0.2822], ["Co", "8h", 0.2483, 0.2483, 0], ["Ge", "4d", 0, 0.5, 0.25], ["C", "2a", 0, 0, 0]], "relaxed_in": "r²SCAN", "starting_structure": "a calculated one from the Alexandria database"}, "ground_state": {"method": "r²SCAN", "program": "dft", "energy_above_hull_meV_per_atom": 216}, "notes_on_the_results": {"notes": ["By their coarse meshes of k-points, the list's energies can be several meV off.", "Spins are parallel out to 2.67 Å, and opposed in all of the Co–Fe pairs at 2.71 Å and in none of the Fe–Fe pairs at 3.00 Å.", "This is the lowest state found from 20 collinear starts. The list's distances and energies, per Fe or Co atom, are from rougher runs with fewer k-points, on the structure relaxed from parallel spins. With the two compared states relaxed and with the full k-points, this state lies 74 meV per Fe or Co atom below parallel spins. The list leaves out further states, from +72 up."]}}